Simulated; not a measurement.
{"step": "Co(CH2CHCH2)* → Co* + CH2CHCH2*", "covered_by": "SiCl*, 10 in the cell, or 8.5 a nm²", "face": "CoSi(100)", "about": "Part of a network of reactions for the thermal atomic layer deposition of CoSi on itself. The slab was cut from the crystal at rev-vdW-DF2's lattice (a = 4.419 Å), and is 7.5 Å thick, with its lowest 50% of atoms held and Co and Si outermost. In rev-vdW-DF2 it had the lowest surface energy, by only 1 to 3%, of 29 endings of 6 low-index faces that aren't polar, each in its smallest cell, at chemical potentials midway between those of the film's equilibria with its two neighbouring solids. In rev-vdW-DF2's tests of this slab with Cl, CO and an adatom, a finer k-mesh than the energies' moved an energy of adsorption by up to 0.008 eV (0.5%), a wider cell (where the site was the same) by 0.005 eV (0.3%), and more held layers by 0.01 eV (0.7%), where the percentages are of those energies' mean size. The clean slab has no moment in rev-vdW-DF2, but r²SCAN+rVV10 has a magnetic state that is 20 meV an atom lower, which isn't used.", "method": "Plane-wave PAW DFT in our DFT code. rev-vdW-DF2 made the structures and vibrations, from starts that learned potentials proposed, and r²SCAN+rVV10, optB88-vdW and RPBE are single points on those structures. optB88-vdW is close kin to rev-vdW-DF2, so their agreement shows little. RPBE has no dispersion, so it binds large fragments too weakly, to the slab and to each other. A star marks what is adsorbed. Energies are electronic, with no zero-point energy unless they say so. PET-MAD ran with D3 dispersion. The slab is Co48Si48, with its lowest 48 atoms held, in a cell of 1.17 nm² by 25 Å, with a dipole correction. Its k-mesh is 2×2 shifted for structures and 3×3 for energies, which are extrapolated from a Gaussian smearing of 0.2 eV. Each energy had a search for lower electronic states. rev-vdW-DF2's also tested for a magnet, and the other methods have spin only where it found one. In a bond or a structure the slab's atoms are marked (s) and the layer's (l), and z is from the slab's highest atom under the layer alone. Atoms count as bonded within 1.22 times the sum of their covalent radii plus 0.1 Å, and hollows of different stacking aren't told apart. Wavenumbers are with the slab held still, so by the reduced mass the stretch of a bond to one of its atoms is too low, by up to about half where that atom is much the lighter. The layer is held still too, so the stretch of a heavy atom's bond to one of its light atoms can be several times too low. The layer's copies are spectators, and whatever the equation names is added to them. Every structure has that same count, which stay whole on the slab but are arranged anew, and its energy is taken against the layer alone, as its own search arranged it, which needn't be the lowest way. What is added can squeeze the spectators into the rest of a small cell, which can cost more than on a wide face at this coverage. Only a metal atom that is added, bare or in a complex, may bond to spectators, and not if one of its ligands is their like. Any other bond to one counts as another species, and so as another step. Whether such a layer would form, or last at a process's temperature, isn't tested here. Each reactant and product is at its lowest found, in a cell of its own with the whole layer.", "the_layer_alone_in_rev-vdW-DF2": {"copies_by_their_bonds": {"Si to 2 Co and 3 Si": 4, "Si to 1 Co and 1 Si": 3, "Si to 2 Co and 2 Si": 2, "Si to 1 Co and 2 Si": 1}, "contacts_of_bonding_length_between_copies": {"Si–Si": 7}}, "search": "The learned potential PET-MAD began 64 scans, tried tops in 160 further arrangements of the spectators, and refined the lowest. DFT tried 1 of its lowest paths, and a lower one may exist. Moves between sites, of the spectators too, are taken to be faster than the step.", "known_errors": ["Against 15 barriers of small molecules on Ru, Rh, Ir and NiAl, derived from measurements (three are those of functionals that match molecular beams, one of them RPBE), the mean absolute error was 0.41 eV (46% of the mean size) in rev-vdW-DF2, 0.50 (55%) in r²SCAN+rVV10, 0.35 (39%) in optB88-vdW and 0.16 (18%) in RPBE. On average rev-vdW-DF2 put the 7 from the gas 0.56 eV (77%) too low, the 5 splittings on the surface 0.29 eV (31%) too low and the 3 recombinations 0.28 eV (22%) too high. In rev-vdW-DF2, 29 differences between them of over 0.2 eV (0.87 on average) were 58% off, and 86% had the right sign. So rev-vdW-DF2 missed our pass mark (0.2 eV and 25%, with differences under 50% off and 85% right in sign). RPBE met it. Trends between faces are barely tested. No measured case had a halogen, a precursor or a large ligand, or was on Mo or a silicide.", "In all 26 whole reactions that were checked against tabulated enthalpies (of metal halides, carbonyls and RuO₄), all four methods put the way from the gaseous precursor to the film too far uphill, by a mean 1.6 to 1.9 eV a molecule (47% to 57% of the mean size). Their spread doesn't show this error, and how it's shared among the steps is unknown.", "That check is of clean faces. Among spectators only two values were checked, water's binding among O on Ru and CO's barrier to burning among O on Rh (with 0.44 of a layer, against the measured 0.5), and the mean absolute error was 0.18 eV (20% of the mean size) in rev-vdW-DF2, 0.33 (37%) in r²SCAN+rVV10, 0.18 (21%) in optB88-vdW and 0.27 (30%) in RPBE. These are too few for a pass.", "A lower arrangement may exist. A fragment that is no step's reactant has seldom had such a start.", "Of 161 random states and tops on covered faces, a search twice as long from another seed found one lower by over 0.1 eV for 29 (18%), by 1.12 eV at most, and only a higher one for 25. It found one for 1 of the 2 that had none.", "In 14 random cases with no spin in the narrower cells, VASP's r²SCAN+rVV10 gave the saddles' heights over their two ends within 0.008 eV of this program's on average (1.0% of their mean size), and 0.04 eV at worst."], "outcome": "On the lowest proposed path DFT found no saddle, and its products relaxed straight back to the reactants. The path may rise further, so the barrier is a lower bound for it. The top is no stationary point: DFT relaxed it with its reacting coordinates held where PET-MAD's path was highest, and with springs on any other bond within the adsorbate that was about to part.", "top_above_the_reactants_eV": {"covered": {"rev-vdW-DF2": 0.61, "r²SCAN+rVV10": 0.73, "optB88-vdW": 0.43, "RPBE": 0.42, "range": "0.31 eV, 57% of their mean size (0.30 eV without RPBE)"}, "clean": {"rev-vdW-DF2": 1.18, "optB88-vdW": 1.12, "RPBE": 1.06}}, "top_above_the_products_eV": {"covered": {"rev-vdW-DF2": 0.39, "optB88-vdW": 0.25, "RPBE": 1.67}, "clean": {"rev-vdW-DF2": 0.59, "optB88-vdW": 0.58, "RPBE": 0.55}}, "reaction_energy_eV": {"covered": {"rev-vdW-DF2": 0.23, "optB88-vdW": 0.18, "RPBE": -1.25, "signs": "differ, but only by RPBE's"}, "clean": {"rev-vdW-DF2": 0.59, "r²SCAN+rVV10": 0.75, "optB88-vdW": 0.54, "RPBE": 0.51}}, "rates": {"about": "By transition-state theory, at kT/h over the highest in free energy of the top and the two sides, with no tunnelling, diffusion or count of equivalent paths. Where two fragments meet, a constant is per site, and is to be multiplied by both coverages. The adsorbate's atoms vibrate harmonically on a rigid slab, with imaginary modes and those under 50 cm⁻¹ raised to that, which understates the entropy of what is loosely bound. They leave out the layer's own vibrations and the entropy of its arrangements.", "°C": [200, 300, 400], "forward": {"rev-vdW-DF2_zero_point_change_to_the_top_eV": -0.05, "rev-vdW-DF2_prefactor_over_the_top_at_300_°C_per_s": "2.0e+13", "log10_rate_constant_per_s": {"rev-vdW-DF2": [7.2, 8.4, 9.1], "r²SCAN+rVV10": [6.0, 7.3, 8.3], "optB88-vdW": [9.2, 10.0, 10.5], "RPBE": [9.3, 10.1, 10.6], "range": [3.3, 2.8, 2.3], "range_without_RPBE": [3.2, 2.7, 2.2]}}, "backward": {"rev-vdW-DF2_zero_point_change_to_the_top_eV": 0.06, "rev-vdW-DF2_prefactor_over_the_top_at_300_°C_per_s": "1.2e+10", "log10_rate_constant_per_s": {"rev-vdW-DF2": [5.4, 6.1, 6.7], "r²SCAN+rVV10": [2.5, 3.8, 4.6], "optB88-vdW": [6.8, 7.3, 7.7], "RPBE": [-8.2, -5.1, -2.9], "range": [15.0, 12.4, 10.6], "range_without_RPBE": [4.3, 3.5, 3.1]}}}, "in_rev-vdW-DF2": {"apart": {"Co(CH2CHCH2)*": "Co to 2 Co and 2 Si; C to 1 Si; Co to a spectator's Si (×2)", "Co*": "Co to 3 Co and 2 Si; Co to a spectator's Si (×3)", "CH2CHCH2*": "it lies clear of the slab"}, "along_the_path": {"before": {"eV_against_the_top_on_the_structures_mesh": -0.32, "parting_Co1–C5_Å": 2.32, "bonded": "Co to 3 Co and 2 Si; C to 1 Si; Co to a spectator's Si (×2)"}, "top": {"eV_against_the_top_on_the_structures_mesh": 0.0, "parting_Co1–C5_Å": 3.69, "bonded": "Co to 2 Co and 2 Si; C to 1 Si; Co to a spectator's Si (×2)"}}, "at_the_top": {"bonds_to_the_slab_Å": {"Co1–Si(s)": [2.21, 2.22], "Co1–Co(s)": [2.48, 2.58], "C2–Si(s)": [1.93]}, "own_bonds_Å": {"C2–H3": 1.1, "C2–H4": 1.1, "C2–C5": 1.49, "C5–H6": 1.1, "C5–C7": 1.34, "C7–H8": 1.09, "C7–H9": 1.09}, "bader_charge_e": -1.11, "bader_charges_e": {"Co1": -0.55, "C2": -0.62, "H3": 0.01, "H4": 0.04, "C5": -0.03, "H6": -0.0, "C7": -0.02, "H8": 0.03, "H9": 0.03}, "work_function_eV": {"the_layer_alone": 5.46, "with_it": 5.27}, "wavenumbers_cm-1": "103 160 183 205 228 253 258 291 331 530 623 742 909 921 977 1052 1104 1149 1291 1354 1401 1620 2912 2970 3002 3060 3142", "to_the_nearest_spectators_Å": ["Co1–Si(l) 2.10", "Co1–Si(l) 2.26", "H4–Cl(l) 2.61"], "structure_Å": "Co1 0.00 0.00 0.96; C2 -3.51 -1.58 1.93; H3 -4.51 -1.10 1.90; H4 -3.67 -2.66 1.97; C5 -2.77 -1.09 3.13; H6 -2.16 -0.18 3.01; C7 -2.83 -1.64 4.35; H8 -2.29 -1.19 5.19; H9 -3.41 -2.53 4.56; Co(s) -1.41 0.24 -1.06; Si(s) 0.79 -0.69 -0.98; Si(s) 0.04 1.99 -0.02; Co(s) -0.66 -2.23 -0.14; Si(s) -2.79 -1.19 0.18; Si(l) 1.74 0.33 2.10; Si(l) 0.27 -1.98 2.01; Cl(l) -1.76 -4.21 2.84"}}, "notes": ["CH2CHCH2* is bound differently on the clean face (C to 1 Si; C to 1 Co (×2)), so the two faces' values are of unlike states."], "doubts": ["Some of these results are doubtful; see the notes after them."], "notes_on_the_results": {"doubts": ["Co* on the clean face has a moment, but r²SCAN+rVV10 would make the whole slab a magnet. So that method ran without spin, and its energy includes rev-vdW-DF2's change with spin, of -0.08 eV.", "CH2CHCH2* has a moment, but r²SCAN+rVV10 would make the whole slab a magnet. So that method ran without spin, and its energy includes rev-vdW-DF2's change with spin, of -0.18 eV.", "CH2CHCH2* had the program's warning on its electronic state: cancelled moments.", "In rev-vdW-DF2 1 of 6 starts of CH2CHCH2* didn't stay as they were. The lowest of those bonded to a spectator, or changed or pushed off one, 0.09 eV below the given state, which may be short-lived.", "The clean face's top has a moment, but r²SCAN+rVV10 would make the whole slab a magnet. So that method ran without spin, and its energy includes rev-vdW-DF2's change with spin, of -0.32 eV."]}, "run_times": ["a search for a fragment's layers with the learned potential PET-MAD (132 atoms): 4,840 s on 16 vCPUs (AMD EPYC).", "anneals by molecular dynamics, and relaxations with a learned potential, and not DFT (116 atoms): 110 s on one shared H100.", "relaxations with a learned potential, and not DFT (116 atoms): 1 s on one shared H100.", "rev-vdW-DF2 relaxation of a slab in our DFT code, 5 runs (116 atoms): 95 to 407 s each on 16 vCPUs (AMD EPYC, Intel Xeon).", "rev-vdW-DF2 single point on a slab in our DFT code, with a search for lower electronic states, 3 runs (116 to 125 atoms): 109 to 1,255 s each on 16 vCPUs (AMD EPYC, Intel Xeon).", "a search for a fragment's poses with the learned potential PET-MAD (105 atoms): 1,038 s on 16 vCPUs (AMD EPYC).", "a search for a step's saddles with the learned potential PET-MAD, 2 runs (105 to 125 atoms): 3,286 to 3,392 s each on 16 vCPUs (AMD EPYC).", "a search for a fragment's poses among spectators with the learned potential PET-MAD (125 atoms): 920 s on 16 vCPUs (AMD EPYC).", "rev-vdW-DF2 search for a saddle and its ends in our DFT code, with the learned potential PET-MAD choosing the steps (125 atoms): 3,075 s on 16 vCPUs (Intel Xeon).", "r²SCAN+rVV10 single point on a slab in our DFT code, with a search for lower electronic states, 2 runs (116 to 125 atoms): 218 to 223 s each on 16 vCPUs (AMD EPYC).", "optB88-vdW single point on a slab in our DFT code, with a search for lower electronic states, 2 runs (116 to 125 atoms): 80 to 143 s each on 16 vCPUs (AMD EPYC, Intel Xeon).", "RPBE single point on a slab in our DFT code, with a search for lower electronic states, 2 runs (116 to 125 atoms): 73 to 139 s each on 16 vCPUs (AMD EPYC, Intel Xeon).", "rev-vdW-DF2 force constants of an adsorbate by finite differences in our DFT code, 2 runs (125 atoms): 602 to 644 s each on 16 vCPUs (AMD EPYC, Intel Xeon)."]}